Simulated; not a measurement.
{"formula": "Cs4La3NpS8", "space_group": "R-3m", "property": "Mössbauer parameters", "of": {"nucleus": "237Np"}, "method": {"name": "r²SCAN+rVV10", "program": "dft", "known_error": "In our tests its isomer shifts missed 6 measured ones by 6 mm/s on average, of a range of 92."}, "notes": ["The parameters are for atoms at rest. They are calculated with harder PAW data than usual. Velocities are for the γ ray of 59.54 keV. The coupling is eQVzz, for the ground level's tabulated quadrupole moment Q of +3886 mb (Stone, IAEA, INDC(NDS)-0833, 2021).", "The isomer shift is against NpAl₂, from the density at the nucleus by a straight line that is fitted to the measured shifts of 6 sites. So few sites, of which only one is in a metal, make the known error itself unsure. The one of Np(VI) was missed by 16 mm/s when it was left out of the fit. We haven't compared this nucleus's calculated couplings with measured ones.", "Spin–orbit coupling is left out, which can move the gradients at and beside Np. In our tests it moved some heavy elements' by next to nothing, and Bi's in Bi₂Se₃ by over half.", "The gradients are those of the magnetic state, whose order, uneven filling of the orbitals or slight distortion can give a site a gradient or an asymmetry that the structure's symmetry forbids.", "The remaining notes are on the crystal's structure and ground state.", "A partly filled 5f shell has several states in r²SCAN, and a calculation can end in one that is up to 0.1 eV per atom above the lowest, with another gap and another ranking of the magnetic orders.", "The ground state's moments on neptunium are the spins alone, without the orbital moments that spin–orbit coupling brings. The real moments on neptunium, and their order, may be quite different, or they may vanish.", "r²SCAN puts the filled 5f levels of neptunium too high and the empty ones too low, so the real gap may be much wider than r²SCAN's.", "With spin–orbit coupling a gap in r²SCAN+rVV10 is usually too narrow, so it needn't be nearer the real one than the gap without.", "r²SCAN+rVV10 can choose the wrong magnetic order, or give one to a crystal that really has none."], "caution": "The crystal's structure or ground state is in some doubt; see the notes after the results.", "values": {"sites": {"Np": {"isomer_shift_mm_per_s": 23, "quadrupole_coupling_mm_per_s": null}}}, "structure": {"cell": {"a": 8.56, "c": 24.082}, "sites": [["Cs", "3a", 0, 0, 0], ["Cs", "9e", 0.5, 0, 0], ["La", "9d", 0.5, 0, 0.5], ["Np", "3b", 0, 0, 0.5], ["S", "6c", 0, 0, 0.2301], ["S", "18h", 0.1638, 0.8362, 0.5625]], "relaxed_in": "r²SCAN+rVV10", "starting_structure": "a calculated one from the Alexandria database"}, "ground_state": {"method": "r²SCAN+rVV10", "program": "dft", "energy_above_hull_meV_per_atom": 2, "magnetic_order": "ferromagnetic", "kind_of_order_is_decided_in_this_method": false}, "notes_on_the_results": {"notes": ["At Np the calculation gives a quadrupole coupling eQVzz of +32.75 mm/s, from Vzz = +16.7 along c and η = 0, with Vzz in 10²¹ V/m².", "No quadrupole coupling is given as a value, since the f shell may be partly filled, and this calculation can't be relied on for which of its orbitals are filled.", "No hyperfine field is given, since at Np it usually comes mostly from the 5f electrons' orbital moment, which needs spin–orbit coupling.", "The remaining notes are on the crystal's structure and ground state.", "The magnetic order is undecided, since the lowest states are too close to rank with confidence.", "The gap depends on the order: in r²SCAN+rVV10 and on the same k-points, another state, with opposed spins and no net moment, has a gap that is 0.08 eV wider."]}, "run_times": {"this_property": ["r²SCAN+rVV10 single point with electric field gradients (16 atoms, 256 k-points, spin-polarised, 800 eV cutoff): 6.0 min on 16 vCPUs (Intel Xeon)."]}}